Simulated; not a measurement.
{"title": "Si₂H₆(g) → Si₂H₅* + H*, at the two atoms of one dimer (bare Si and bare Si) on Si(001)-2×1, with one As atom just under the site", "sort": "dissociative adsorption", "process": "epitaxy on Si from the vapour, or its doping, pretreatment or contamination", "equation": "Si₂H₆(g) → Si₂H₅* + H*", "surface": "Si(001)-2×1, with one As atom just under the site: rows of dimers, eight to a cell. It is clean. The site is the two atoms of one dimer (Si and Si), which are bare. In the equation, * marks a group on the surface.", "molecules": ["disilane"], "series": [{"series": "dissociative adsorption, as a guest atom changes (reaction: Si₂H₆(g) → Si₂H₅* + H*; crystal: Si; face: (001)-2×1; cover of the other sites: none; at the two atoms of one dimer (bare Si and bare Si))", "what_changes": "a guest atom", "here": "with one As atom just under the site"}, {"series": "dissociative adsorption, as the reaction changes (crystal: Si; face: (001)-2×1; cover of the other sites: none; a guest atom: with one As atom just under the site; at the two atoms of one dimer (bare Si and bare Si))", "what_changes": "the reaction", "here": "Si₂H₆(g) → Si₂H₅* + H*"}], "method": {"slab": "The slab has 7 atomic layers, and was built at the bulk's r²SCAN+rVV10 lattice constants. Its lowest two layers are held, as is the underside's ending of H. The top's reconstruction and cover were chosen, and weren't tested against others. For this record DFT relaxed all but the 64 held atoms of the slab's 144 (Si₁₁₁AsH₃₂), in a periodic cell of 15.37 by 15.37 Å at 90° (2.36 nm²) that is 27.5 Å high.", "dft": "Plane-wave PAW DFT in our DFT code, with a cutoff of 510 eV (around which the plane waves fade out), the single k-point (0.25, 0.25), Gaussian smearing of 0.02 eV and a dipole correction. Each gas is one molecule in a box, at the same cutoff. Structures were converged on r²SCAN+rVV10's own forces, to 0.03 eV/Å unless a doubt says otherwise, by our optimiser, in which a learned potential only chooses the next point. Each energy is then a single point with a search for lower electronic states, magnetic ones included. The values in HSE06-D3(BJ), rev-vdW-DF2 and RPBE are such single points on r²SCAN+rVV10's structures, and not those methods' own minima or saddles. RPBE has no dispersion term, so can put a state that dispersion binds, as it does a large adsorbed molecule, far too high.", "search": "Paths were searched with the potential PET-MAD (PET-MAD-S 1.6, learned from r²SCAN without spin), with D3(BJ) added. From 2 choices of reacting atoms it relaxed 220 poses with the bonds half made, tried to climb from 35 of them to saddles, and drove the bonds from 36 other starts, and found 18 paths, repeats included. Some of those tries were on this slab with its other bare atoms of group IV capped by H, since the potential can let them catch the fragments. A saddle from there was only a first guess on the bare slab. 3 of the lowest paths were then tried in DFT. The record gives one that runs downhill from the gas if there is one, and otherwise the lowest, preferring those without side reactions. Each saddle has a negative curvature in DFT, and was followed down on both sides. A lower path, or another reaction altogether, may exist. Any barrier between the gas and the path's start wasn't searched for in DFT.", "zero_point_terms": "They are harmonic, from the vibrations of 14 atoms at and around the reacting bonds, with all the others held. Each is for r²SCAN+rVV10's own states, and needn't suit a method whose value is between others.", "warnings": "The optimiser's points go through the program's interface for dynamics, which can warn of a trajectory's energy whenever the search jumps to an unrelated structure. A real change of electronic state at a given structure shows against its single point, and is then listed as a doubt."}, "known_errors": ["This sort of step missed our check against measurements. Against 3 measured activation energies of hydrides' and HCl's sticking on Si(001) and Ge(001), with zero-point terms added and the lowest of our mechanisms for each, r²SCAN+rVV10 was off by 0.33 eV on average (98% of their mean size), and too low in each. On the same structures the error was 0.26 eV (77%) in HSE06-D3(BJ), 0.21 eV (62%) in rev-vdW-DF2, 0.19 eV (57%) in RPBE. An apparent activation energy of sticking is only a rough measure of the saddle's energy from the gas.", "In 94 random steps of this kind, a second search with two to four times the tries found a path more than 0.1 eV lower, or one with no barrier, in 6, where barriers averaged 1.0 eV. Six slower ones hadn't ended, and neither search can find a mechanism that wasn't among its routes.", "On our structures, mostly of non-metals, VASP's single points repeated 133 of r²SCAN+rVV10's barriers to 0.008 eV on average (1% of their mean size), and 159 reaction energies to 0.012 eV (1%). A finer k-mesh moved such values by under 0.01 eV on average (under 1%), and by 0.17 eV at most.", "Energies are electronic ones, extrapolated to no smearing, with no zero-point, thermal or entropy terms and no spin–orbit coupling. They hold for this slab and coverage, and the slab's size wasn't varied for this case."], "doubts": ["Some of these results are doubtful; see the notes after them."], "reacting_bonds": {"site_and_mechanism": "Si₂H₅ goes to a surface Si atom and H to the other", "bonds_to_form": ["Si146–Si11", "H147–Si12"], "bonds_to_break": ["Si146–H147"]}, "outcome": "One saddle was found on the path.", "values": [{"quantity": "barrier", "definition": "The energy of the saddle less that of the adsorbed complex. The path itself starts 0.05 eV above the latter, and no barrier between those two was calculated.", "eV": {"r²SCAN+rVV10": 0.48, "HSE06-D3(BJ)": 0.53, "rev-vdW-DF2": 0.53, "RPBE": 0.36}, "agreement": "The slab's 3 methods with dispersion span 0.05 eV, or 10% of r²SCAN+rVV10's value.", "zero_point_term_to_add_eV": {"r²SCAN+rVV10": -0.02}}, {"quantity": "saddle's energy from the gas", "definition": "The energy of the saddle less that of the reactants apart. It's negative where the saddle lies below the gas's level.", "eV": {"r²SCAN+rVV10": -0.1, "HSE06-D3(BJ)": -0.23, "rev-vdW-DF2": -0.04, "RPBE": 0.55}, "agreement": "The slab's 3 methods with dispersion agree on the sign, and span 0.19 eV. RPBE, without dispersion, has the opposite sign to r²SCAN+rVV10.", "zero_point_term_to_add_eV": {"r²SCAN+rVV10": 0.0}}, {"quantity": "reverse barrier", "definition": "The energy of the saddle less that of the path's end.", "eV": {"r²SCAN+rVV10": 2.26, "HSE06-D3(BJ)": 2.26, "rev-vdW-DF2": 2.08, "RPBE": 1.99}, "agreement": "The slab's 3 methods with dispersion span 0.18 eV, or 8% of r²SCAN+rVV10's value.", "zero_point_term_to_add_eV": {"r²SCAN+rVV10": -0.04}}, {"quantity": "largest rise", "definition": "Each method's own largest rise from one state to a later one, between the reactants and the products, among the states that it calculated. In r²SCAN+rVV10 it's from the adsorbed complex to the saddle.", "eV": {"r²SCAN+rVV10": 0.48, "HSE06-D3(BJ)": 0.53, "rev-vdW-DF2": 0.53, "RPBE": 0.55}, "agreement": "The slab's 3 methods with dispersion span 0.05 eV, or 10% of r²SCAN+rVV10's value.", "zero_point_term_to_add_eV": {"r²SCAN+rVV10": -0.02}}, {"quantity": "adsorption energy", "definition": "The energy of the adsorbed complex less that of the reactants apart. It's negative where the gas binds, before it reacts. Only places near the reacting sites were searched.", "eV": {"r²SCAN+rVV10": -0.58, "HSE06-D3(BJ)": -0.76, "rev-vdW-DF2": -0.57, "RPBE": 0.19}, "agreement": "The slab's 3 methods with dispersion agree on the sign, and span 0.19 eV, or 33% of r²SCAN+rVV10's value. RPBE, without dispersion, has the opposite sign to r²SCAN+rVV10.", "zero_point_term_to_add_eV": {"r²SCAN+rVV10": 0.02}}, {"quantity": "reaction energy", "definition": "The energy of the path's end less that of the reactants apart. It's negative where the step releases energy. The product is the minimum in which this path ends, and may not be the lowest.", "eV": {"r²SCAN+rVV10": -2.37, "HSE06-D3(BJ)": -2.49, "rev-vdW-DF2": -2.12, "RPBE": -1.44}, "agreement": "The slab's 3 methods with dispersion agree on the sign, and span 0.37 eV, or 16% of r²SCAN+rVV10's value. RPBE, without dispersion, has the same sign as r²SCAN+rVV10.", "zero_point_term_to_add_eV": {"r²SCAN+rVV10": 0.04}}, {"quantity": "reaction energy to the lowest product found", "definition": "The same equation's energy, to the lowest product of a separate search over sites and conformers, which a learned potential proposed and DFT relaxed. No path to that product was calculated. This case's series take this value. Its route or site, before it relaxed: Si₂H₅ goes to a surface Si atom and H to the other. In it Si11 is bonded to Si146, Si27, As23 and Si12; Si12 is bonded to H147, Si24, Si28 and Si11; Si146 is bonded to H149, H148, Si11 and Si145; H147 is bonded to Si12.", "eV": {"r²SCAN+rVV10": -2.48, "HSE06-D3(BJ)": -2.68, "rev-vdW-DF2": -2.18, "RPBE": -1.49}, "agreement": "The slab's 3 methods with dispersion agree on the sign, and span 0.50 eV, or 20% of r²SCAN+rVV10's value. RPBE, without dispersion, has the same sign as r²SCAN+rVV10."}], "rate_constants": {"about": "log₁₀ of rates in s⁻¹ over one saddle at one site, by harmonic transition-state theory. Each takes its method's energies, and r²SCAN+rVV10's quantum vibrations of the atoms that the zero-point terms cover, with those under 50 cm⁻¹ raised to that. The spread is that of the methods with dispersion. It isn't the whole error, since tunnelling, other paths, anharmonic motion and the other atoms' entropy are left out. None is given where a barrier is too low for the theory, or from a molecule that the method binds by under 3kT. They haven't been checked against measurements, and aren't rates of growth or etching.", "tables": [{"of": "From the gas over the saddle. It's for a free site and an ideal gas at 1 Torr, and holds while adsorbed molecules mostly desorb again. None is given where they would mostly fill the site.", "rates": [{"celsius": 400, "log10_per_second": {"r²SCAN+rVV10": 2.1, "HSE06-D3(BJ)": 3.0, "rev-vdW-DF2": 1.6, "RPBE": -2.8}, "spread_in_decades": 1.4}, {"celsius": 600, "log10_per_second": {"r²SCAN+rVV10": 2.1, "HSE06-D3(BJ)": 2.8, "rev-vdW-DF2": 1.7, "RPBE": -1.7}, "spread_in_decades": 1.1}, {"celsius": 800, "log10_per_second": {"r²SCAN+rVV10": 2.1, "HSE06-D3(BJ)": 2.7, "rev-vdW-DF2": 1.8, "RPBE": -0.9}, "spread_in_decades": 0.9}, {"celsius": 1000, "log10_per_second": {"r²SCAN+rVV10": 2.2, "HSE06-D3(BJ)": 2.7, "rev-vdW-DF2": 1.9, "RPBE": -0.4}, "spread_in_decades": 0.8}]}, {"of": "From the adsorbed complex over the saddle. The molecule can desorb instead, so this doesn't rank gases by how readily they react.", "rates": [{"celsius": 400, "log10_per_second": {"r²SCAN+rVV10": 9.0, "HSE06-D3(BJ)": 8.6, "rev-vdW-DF2": 8.6, "RPBE": null}, "spread_in_decades": 0.4}, {"celsius": 600, "log10_per_second": {"r²SCAN+rVV10": 9.8, "HSE06-D3(BJ)": 9.5, "rev-vdW-DF2": 9.5, "RPBE": null}, "spread_in_decades": 0.3}, {"celsius": 800, "log10_per_second": {"r²SCAN+rVV10": 10.3, "HSE06-D3(BJ)": 10.1, "rev-vdW-DF2": 10.1, "RPBE": null}, "spread_in_decades": 0.2}, {"celsius": 1000, "log10_per_second": {"r²SCAN+rVV10": 10.7, "HSE06-D3(BJ)": 10.4, "rev-vdW-DF2": 10.4, "RPBE": null}, "spread_in_decades": 0.3}]}, {"of": "Backwards from the path's end over the saddle.", "rates": [{"celsius": 400, "log10_per_second": {"r²SCAN+rVV10": -3.1, "HSE06-D3(BJ)": -3.1, "rev-vdW-DF2": -1.8, "RPBE": -1.1}, "spread_in_decades": 1.3}, {"celsius": 600, "log10_per_second": {"r²SCAN+rVV10": 0.7, "HSE06-D3(BJ)": 0.8, "rev-vdW-DF2": 1.8, "RPBE": 2.3}, "spread_in_decades": 1.1}, {"celsius": 800, "log10_per_second": {"r²SCAN+rVV10": 3.2, "HSE06-D3(BJ)": 3.2, "rev-vdW-DF2": 4.0, "RPBE": 4.5}, "spread_in_decades": 0.8}, {"celsius": 1000, "log10_per_second": {"r²SCAN+rVV10": 4.8, "HSE06-D3(BJ)": 4.9, "rev-vdW-DF2": 5.5, "RPBE": 5.9}, "spread_in_decades": 0.7}]}]}, "notes": ["HSE06-D3(BJ)'s values are less sure, since the program warned of the surface before the step, the saddle, the path's end and the adsorbed complex (dispersion reference change, gap may close).", "RPBE's values are less sure, since the program warned of the saddle (unconfirmed state)."], "states": {"about": "All of these are r²SCAN+rVV10's, unless a key names another method. An atom's number is its place in the cell, and a bonded neighbour is any atom within about 1.3 times the sum of the covalent radii, which at a saddle can be a mere contact. Energies count from the surface before the step, with any arriving gas far away. An imaginary wavenumber is from DFT's curvature along a direction that the optimiser's model gave, so its size is a lower limit. Stiff vibrations are the harmonic ones above 1300 cm⁻¹, of the atoms around the reacting bonds alone. Bader's charges are left out where their basins were doubtful, and on a slab with covalent bonds between like atoms, where their signs can mislead. Löwdin's are on another scale, and are too positive by the electrons that their orbitals miss, as their mean shows. Atoms' moments are Hirshfeld's. A slab's gap and edges are those of the whole thin slab at its k-points, surface states and underside included, so they aren't the material's own. Those points omit Γ, so they can overstate even the slab's gap, and serve only to compare states. Where a molecule has no bound empty level, its LUMO is a state of its box. The dipole is the whole cell's, and is positive where its positive end is on top.", "in_order": [{"state": "the surface before the step", "is": "a minimum", "bonded_neighbours_Å": {"Si11": "Si12 2.37, Si27 2.41, As23 2.50", "Si12": "Si28 2.31, Si24 2.32, Si11 2.37"}, "loewdin_charges_e": {"Si11": -0.08, "Si12": 0.15, "mean of all atoms": 0.04}, "moments_muB": {"cell": 1.0, "Si12": 0.25, "Si7": 0.12, "Si15": 0.11}, "gap_eV": {"r²SCAN+rVV10": 0.23, "HSE06-D3(BJ)": 0.38}, "band_edges_from_the_vacuum_eV": {"r²SCAN+rVV10": {"highest_filled": -4.98, "lowest_empty": -4.75}, "HSE06-D3(BJ)": {"highest_filled": -4.93, "lowest_empty": -4.55}}, "dipole_e_Å": -0.38}, {"state": "the arriving gas", "is": "a molecule of Si₂H₆", "lengths_Å": {"Si146–H147": 1.48}, "stiff_vibrations_per_cm": [2209, 2214, 2215, 2216, 2224, 2225], "bonded_neighbours_Å": {"Si146": "H149 1.48, H148 1.48, H147 1.48, Si145 2.34", "H147": "Si146 1.48"}, "loewdin_charges_e": {"Si146": 0.4, "H147": -0.07, "mean of all atoms": 0.05}, "homo_lumo_gap_eV": {"r²SCAN+rVV10": 7.19, "HSE06-D3(BJ)": 7.45}}, {"state": "the adsorbed complex", "is": "a minimum off the path, the lowest that was found with the gas whole, which may lie at another site", "energy_eV": -0.58, "lengths_Å": {"Si146–H147": 1.56, "H147–Si12": 1.78, "Si146–Si12": 3.1}, "stiff_vibrations_per_cm": [1805, 2210, 2221, 2228, 2231, 2252], "bonded_neighbours_Å": {"Si12": "H147 1.78, Si28 2.34, Si24 2.35, Si11 2.43", "Si146": "H149 1.48, H148 1.48, H147 1.56, Si145 2.34", "H147": "Si146 1.56, Si12 1.78"}, "loewdin_charges_e": {"Si12": 0.23, "Si146": 0.5, "H147": -0.08, "mean of all atoms": 0.04}, "moments_muB": {"cell": 1.0, "Si4": 0.12, "Si7": 0.12}, "gap_eV": {"r²SCAN+rVV10": 0.11, "HSE06-D3(BJ)": 0.15}, "dipole_e_Å": 0.0}, {"state": "the path's start", "is": "a minimum", "energy_eV": -0.53, "lengths_Å": {"Si146–Si11": 4.09, "H147–Si12": 1.78, "Si146–H147": 1.56}}, {"state": "the saddle", "is": "a saddle", "energy_eV": -0.1, "lengths_Å": {"Si146–Si11": 2.88, "H147–Si12": 1.59, "Si146–H147": 1.76}, "angles_deg": {"H147–Si146–Si11": 77, "Si146–H147–Si12": 116}, "imaginary_wavenumber_per_cm": 197, "stiff_vibrations_per_cm": [1691, 2175, 2194, 2208, 2228, 2237], "bonded_neighbours_Å": {"Si11": "Si27 2.40, Si12 2.40, Si146 2.88, As23 2.46", "Si12": "H147 1.59, Si24 2.35, Si28 2.36, Si11 2.40, Si146 2.85", "Si146": "H149 1.48, H148 1.48, H147 1.76, Si145 2.37, Si12 2.85, Si11 2.88", "H147": "Si12 1.59, Si146 1.76"}, "loewdin_charges_e": {"Si11": -0.1, "Si12": 0.19, "Si146": 0.47, "H147": -0.06, "mean of all atoms": 0.04}, "moments_muB": {"cell": -1.0, "Si4": -0.14}, "gap_eV": {"r²SCAN+rVV10": 0.1, "HSE06-D3(BJ)": 0.14}, "dipole_e_Å": -0.08}, {"state": "the path's end", "is": "a minimum", "energy_eV": -2.37, "lengths_Å": {"Si146–Si11": 2.34, "H147–Si12": 1.49, "Si146–H147": 4.1}, "stiff_vibrations_per_cm": [1765, 2156, 2177, 2204, 2222, 2254], "bonded_neighbours_Å": {"Si11": "Si146 2.34, Si27 2.36, Si12 2.41, As23 2.42", "Si12": "H147 1.49, Si24 2.36, Si28 2.37, Si11 2.41", "Si146": "H149 1.49, H148 1.49, Si11 2.34, Si145 2.35", "H147": "Si12 1.49"}, "loewdin_charges_e": {"Si11": 0.1, "Si12": 0.15, "Si146": 0.27, "H147": -0.04, "mean of all atoms": 0.04}, "moments_muB": {"cell": 1.0, "Si10": 0.15, "Si13": 0.14, "Si2": 0.13, "Si5": 0.13}, "gap_eV": {"r²SCAN+rVV10": 0.15, "HSE06-D3(BJ)": 0.28}, "dipole_e_Å": 0.06, "other_bonds_since_the_reactants": "Si7–H151 formed"}]}, "structures": {"about": "Positions in Å of the reacting groups and the atoms that hold them, with the vacuum along +z. The slab is periodic in its plane, so two bonded atoms may be printed a cell apart. The minima and saddles are r²SCAN+rVV10's.", "the path's start": "Si7 8.70 3.76 14.49; Si11 8.31 7.68 15.33; Si12 10.64 7.70 14.67; As23 7.81 5.83 13.73; Si24 11.41 5.69 13.74; Si27 7.81 9.47 13.80; Si28 11.44 9.72 13.79; Si145 13.43 5.42 17.59; Si146 11.64 6.94 17.59; H147 11.57 7.64 16.19; H148 10.30 6.34 17.79; H149 11.82 8.12 18.47; H150 14.57 6.02 18.32; H151 12.96 4.19 18.28; H152 13.84 5.09 16.20", "the saddle": "Si7 8.72 3.74 14.49; Si11 8.36 7.68 15.20; Si12 10.71 7.71 14.69; As23 7.81 5.80 13.71; Si24 11.42 5.69 13.73; Si27 7.79 9.53 13.78; Si28 11.43 9.75 13.77; Si145 12.13 5.98 18.15; Si146 10.10 6.89 17.35; H147 11.19 7.65 16.21; H148 9.07 5.82 17.37; H149 9.69 8.10 18.10; H150 12.71 6.95 19.12; H151 11.89 4.68 18.83; H152 13.10 5.81 17.03", "the path's end": "Si7 8.70 3.77 14.66; Si11 8.47 7.67 14.95; Si12 10.88 7.66 14.95; As23 7.83 5.76 13.61; Si24 11.43 5.69 13.78; Si27 7.77 9.58 13.73; Si28 11.41 9.66 13.80; Si145 7.64 4.90 17.49; Si146 7.27 7.14 16.89; H147 11.31 7.63 16.38; H148 5.82 7.28 16.61; H149 7.63 7.99 18.06; H150 6.52 4.26 18.22; H151 7.72 4.05 16.19; H152 8.94 4.65 18.16"}, "notes_on_the_results": {"doubts": ["The program warned of the lowest product in HSE06-D3(BJ) (dispersion reference change).", "Another proposed path, which might be lower, came to nothing in DFT. A fragment took another site first."]}, "run_times": ["relaxations with the learned potential PET-MAD and D3(BJ) (144 atoms): 66 s on 8 vCPUs (Intel Xeon).", "r²SCAN+rVV10 relaxation in our DFT code, with the learned potential PET-MAD choosing the steps, 11 runs (144 to 152 atoms): 303 to 1,179 s each on 16 vCPUs (AMD EPYC, Intel Xeon).", "r²SCAN+rVV10 single point in our DFT code, with a search for lower electronic states, 14 runs (144 to 152 atoms): 237 to 1,020 s each on 16 vCPUs (AMD EPYC, AMD EPYC 9755).", "search for the step's paths with the learned potential PET-MAD and D3(BJ), 2 runs (152 to 166 atoms): 3,180 to 11,266 s each on 16 vCPUs (AMD EPYC).", "r²SCAN+rVV10 relaxation of a molecule in our DFT code, with the learned potential PET-MAD choosing the steps (8 atoms): 16 s on 8 vCPUs (AMD EPYC).", "r²SCAN+rVV10 single point of a molecule in our DFT code, with a search for lower electronic states (8 atoms): 25 s on 8 vCPUs (AMD EPYC).", "r²SCAN+rVV10 search for saddles and their ends in our DFT code, with the learned potential PET-MAD choosing the steps (152 atoms): 21,238 s on 16 vCPUs (Intel Xeon).", "search for the lowest product with the learned potential PET-MAD and D3(BJ) (152 atoms): 430 s on 16 vCPUs (Intel Xeon).", "rev-vdW-DF2 single point in our DFT code, with a search for lower electronic states, 2 runs (144 to 152 atoms): 157 to 242 s each on 16 vCPUs (AMD EPYC, AMD EPYC 9755).", "RPBE single point in our DFT code, with a search for lower electronic states, 2 runs (144 to 152 atoms): 133 to 146 s each on 16 vCPUs (AMD EPYC, Intel Xeon 6975P-C).", "HSE06-D3(BJ) single point in our DFT code, with a search for lower electronic states (152 atoms): 32 s on one H100.", "rev-vdW-DF2 single point of a molecule in our DFT code, with a search for lower electronic states (8 atoms): 11 s on 8 vCPUs (AMD EPYC).", "RPBE single point of a molecule in our DFT code, with a search for lower electronic states (8 atoms): 6 s on 8 vCPUs (AMD EPYC).", "HSE06-D3(BJ) single point of a molecule in our DFT code, with a search for lower electronic states (8 atoms): 13 s on 8 vCPUs (AMD EPYC).", "HSE06-D3(BJ) single point in our DFT code, with a search for lower electronic states (144 atoms): 25 s on one H200.", "rev-vdW-DF2 single points on 3 structures in our DFT code, with a search for lower electronic states (152 atoms): 874 s on 16 vCPUs (AMD EPYC).", "RPBE single points on 3 structures in our DFT code, with a search for lower electronic states (152 atoms): 812 s on 16 vCPUs (AMD EPYC).", "HSE06-D3(BJ) single points on 3 structures in our DFT code, with a search for lower electronic states (152 atoms): 93 s on one H200.", "r²SCAN+rVV10 force constants by finite differences in our DFT code, 4 runs (144 to 152 atoms): 2,044 to 4,107 s each on 16 vCPUs (AMD EPYC, Intel Xeon).", "r²SCAN+rVV10 force constants by finite differences in our DFT code (8 atoms): 80 s on 8 vCPUs (AMD EPYC)."]}